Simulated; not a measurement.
{"formula": "MoPt3Zn2", "space_group": "P4/mmm", "property": "Bader charges", "method": {"name": "r²SCAN, with Bader's analysis of the density", "program": "our DFT code", "known_error": "In our tests on over 100 crystals, our DFT code's and VASP's mean charges of an element differed by 0.01 e in the median, and by about 0.3 e at most, in perchlorates, where our DFT code's match a calculation with all the electrons."}, "notes": ["Sites are numbered by element in the order of the structure's list, and are given only where an element's atoms differ by 0.05 e or more.", "A Bader charge is not an oxidation state: in a salt it's usually smaller, and in an alloy it also counts how the atoms share the space.", "Our own script averages the atoms' charges, and gives any maximum of the density on a bond between two like atoms of a non-metal or metalloid to those atoms.", "Electrons between the atoms, as in an electride, count as an atom's unless the density has a maximum there.", "The values leave out spin–orbit coupling."], "values": {"mean_charges_e": {"Mo": 0.93, "Pt": -0.72, "Zn": 0.61}, "charges_of_unlike_sites_e": {"Pt1": -0.66, "Pt2": -0.75}, "mean_basin_volumes_Å3": {"Mo": 12.9, "Pt": 17.8, "Zn": 10.4}}, "structure": {"cell": {"a": 2.784, "c": 11.233}, "sites": [["Mo", "1a", 0, 0, 0], ["Pt", "1d", 0.5, 0.5, 0.5], ["Pt", "2h", 0.5, 0.5, 0.1724], ["Zn", "2g", 0, 0, 0.3396]], "relaxed_in": "r²SCAN", "starting_structure": "a calculated one from the Alexandria database"}, "ground_state": {"method": "r²SCAN", "program": "our DFT code", "energy_above_hull_meV_per_atom": 22, "magnetic_order": "none"}, "run_times": {"this_property": ["Our DFT code, r²SCAN single point with Bader charges (6 atoms, 972 k-points): 19 s on 4 vCPUs (AMD EPYC)."]}}